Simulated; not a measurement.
{"formula": "BaGaF5", "space_group": "P2_12_12_1", "property": "point defect", "of": {"defect": "S on F's site", "site": ["F", "4a", 0.0158, 0.8619, 0.002]}, "method": {"name": "HSE06 supercell at one k-point, with the atoms held where r²SCAN left them after a search in PBEsol, and corrected for its size", "program": "VASP 6.6.1, with our DFT code for the band gap and the permittivities, and pydefect 0.10.1 for the correction"}, "notes": ["The remaining notes are on the crystal's structure and ground state.", "The gap of a halide in r²SCAN is typically 25 to 35% too narrow, by our tests."], "caution": "Some of these results are doubtful; see the notes after them.", "values": {"host_band_gap_eV": 8.54, "stable_charges": [3, 1, 0, -1], "further_charges_may_be_stable": true, "transition_levels": [{"charges": "+3/+1", "above_valence_band_eV": 2.77, "below_conduction_band_eV": 5.77}, {"charges": "+1/0", "above_valence_band_eV": 3.74, "below_conduction_band_eV": 4.8}, {"charges": "0/-1", "above_valence_band_eV": 4.23, "below_conduction_band_eV": 4.3}]}, "structure": {"cell": {"a": 4.93, "b": 5.679, "c": 13.933}, "sites": [["Ba", "4a", 0.2243, 0.1561, 0.1586], ["Ga", "4a", 0.1802, 0.1428, 0.4152], ["F", "4a", 0.0158, 0.8619, 0.002], ["F", "4a", 0.0356, 0.8945, 0.4846], ["F", "4a", 0.1189, 0.648, 0.1701], ["F", "4a", 0.1612, 0.0731, 0.8295], ["F", "4a", 0.1905, 0.6018, 0.8447]], "relaxed_in": "r²SCAN", "starting_structure": "a measured one from the Crystallography Open Database"}, "ground_state": {"method": "r²SCAN", "program": "our DFT code", "energy_above_hull_meV_per_atom": 0, "magnetic_order": "none"}, "notes_on_the_results": {"notes": ["Charges from +3 to −1 were calculated, in a supercell of 112 atoms whose images lie 11.4 Å apart. There, at one mean-value k-point, away from Γ, VASP relaxed 18 defect structures with PBEsol, and then, with r²SCAN, the best at each charge that the defect held. A relaxation stops, often at its first step in the second functional, once it is predicted to gain under 4 meV more in the first or 8 meV in the second, and that gain is counted. One that runs out of steps may have up to 50 meV left. The size correction (after Kumagai and Oba) uses a static permittivity of 8.8 to 9.1 by axis. Of three sites it is on the one that is lowest at a charge of −1, by 0.71 and 1.04 eV in PBEsol. Its other charges were started only there, and on another site its levels may differ. Of the five sites that F has, only three were calculated.", "VASP then ran HSE06 on five of the defect's structures and on the perfect cell, with the atoms held. Those are the states that were stable in r²SCAN or might become so, and the hybrid hasn't tested any other charge. The valence-band top is the perfect cell's highest level, moved by r²SCAN's step from its k-point to the true top, and the gap of 8.5 eV is HSE06's by our DFT code.", "As the Fermi level rises through the gap, the defect's charge goes from +3 to +1, then 0, then −1. (+3/+1) lies 2.77 eV above the valence-band top and 5.77 eV below the conduction-band bottom. It takes more than one electron at once (negative U), and there the charge +2 lies 0.44 eV higher. (+1/0) lies 3.74 eV above the valence-band top and 4.80 eV below the conduction-band bottom. (0/−1) lies 4.23 eV above the valence-band top and 4.30 eV below the conduction-band bottom.", "Counting from the valence-band top, the study from r²SCAN's energies, in the same gap, has (+3/+1) at 2.65 eV; (+1/0) at 3.47 eV; (0/−1) at 4.29 eV.", "At a charge of −1, it has 2 Ga at 2.17 Å and 1 Ba at 3.05 Å, where F had 2 Ga at 1.93 to 1.95 Å and 1 Ba at 2.93 Å, and lies 0.4 Å off the site. At a charge of 0, with one unpaired electron and 78% of the atoms' spin on one S, it has 2 Ga at 2.25 to 2.28 Å, 1 F at 2.56 Å and 1 Ba at 3.21 Å, where F had 2 Ga at 1.93 to 1.95 Å and 1 Ba at 2.93 Å, and lies 0.5 Å off the site. At a charge of +1, it has 1 F at 1.70 Å, where F had 2 Ga at 1.93 to 1.95 Å (of which 2 Ga are now 2.30 to 2.37 Å away), and lies 0.7 Å off the site, and one F atom has moved 0.9 Å towards the defect's site. At a charge of +3, it has 2 F at 1.63 to 1.73 Å, where F had 2 Ga at 1.93 to 1.95 Å (of which 2 Ga are now 2.60 to 3.06 Å away), and lies 1.5 Å off the site, and 3 F atoms have moved 1.0 to 1.3 Å off their sites.", "At a charge of +3, HSE06 leaves a force of 0.8 eV/Å, net of any in the perfect cell, on an atom, so that state might gain up to some tenths of an eV by relaxing.", "No charge more positive than +3 was calculated, though it may reach one, so a level may be missing. Only the nearest neighbours are listed, so longer bonds may be left out.", "HSE06 often makes so wide a gap too narrow, by a few tenths of an eV or, in the widest, by over 2 eV, so levels may lie further from one edge or both than is given, and one just inside the true gap may be missed.", "The remaining notes are on the crystal's structure and ground state.", "Learned potentials relaxed some other structures of this formula and put them higher, and DFT didn't calculate them, so one may still be lower."], "on_the_method": {"known_error": "Only two deep acceptors' levels were checked, which were 0.06 and 0.13 eV deeper than measured."}}, "run_times": {"this_property": ["Our DFT code, r²SCAN single point (28 atoms, 24 k-points): 24 s on 4 vCPUs (AMD EPYC).", "Our DFT code, HSE06 single point with band energies (28 atoms, 18 k-points, bands at 1 k-point): 2.1 min on 16 vCPUs (AMD EPYC).", "Our DFT code, r²SCAN single point with band energies (28 atoms, 64 k-points, bands at 4 k-points): 36 s on 4 vCPUs (AMD EPYC).", "Our DFT code, r²SCAN DFPT Γ-point phonons, permittivity and Born charges with their ground state (28 atoms, 24 k-points, further k-points of its own for the field's response): 1.9 min on 16 vCPUs (AMD EPYC).", "pydefect, finite-size charge corrections, 23 runs: 1 to 4 s each on 4 vCPUs, summing to 59 s.", "Its runs, timed or not, include those on the perfect crystal, and the semilocal search for the defect's structures."]}}